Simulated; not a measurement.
{"material": "amorphous Ta₅₀Ba₃₀Al₂₀ oxide", "nominal_atomic_percent": {"Al": 7.02, "Ba": 10.53, "O": 64.91, "Ta": 17.54}, "how_its_cells_were_made": "The learned potential PET-MAD-S 1.6 cooled 6 melts of about 98 atoms (starting temperature 4300 to 4500 K) at 95 to 99 K/ps, with its pressure corrected to DFT's, to 45% of their starting temperature, and then to 300 K in a few ps. VASP, in r²SCAN+rVV10 without spin, then relaxed each glass's atoms and volume at 0 K. Springs kept the hot anions from pairing. So fast a quench leaves more disorder than a real glass has, and the composition may really crystallise or unmix.", "cell": "Number 1 of 6. One cell's values scatter about the glass's.", "atoms_in_the_cell": {"Al": 7, "Ba": 10, "O": 63, "Ta": 17}, "structure": {"method": "A learned potential's quench, last relaxed in r²SCAN+rVV10 by our DFT code.", "cubic_cell_side_angstrom": 11.257, "positions_angstrom": {"Al": [[9.95, 10.51, 8.38], [5.1, 9.52, 10.48], [11.15, 9.06, 5.9], [4.11, 0.85, 0.42], [1.41, 8.83, 8.68], [1.03, 5.54, 9.22], [0.41, 10.61, 10.96]], "Ba": [[7.58, 10.97, 1.52], [9.95, 7.75, 10.32], [3.34, 1.49, 4.37], [2.8, 7.65, 0.78], [5.13, 4.78, 5.81], [8.62, 7.22, 3.88], [8.67, 3.47, 3.27], [10.0, 2.57, 9.84], [1.28, 6.28, 4.42], [3.02, 0.28, 8.13]], "O": [[5.57, 2.24, 5.56], [6.9, 0.87, 8.12], [9.55, 5.15, 8.64], [10.78, 8.75, 4.06], [6.66, 9.11, 11.17], [6.18, 3.32, 2.0], [8.64, 1.89, 5.49], [7.28, 9.35, 3.67], [2.96, 5.53, 9.26], [10.42, 7.42, 6.27], [4.95, 3.63, 10.25], [0.05, 5.4, 10.8], [2.33, 4.17, 5.59], [5.64, 5.87, 8.28], [1.08, 7.32, 9.42], [1.62, 10.09, 9.84], [8.2, 2.17, 0.57], [3.22, 2.94, 7.87], [1.96, 8.57, 2.94], [6.74, 5.39, 3.8], [4.14, 4.38, 3.38], [3.1, 8.71, 8.05], [0.71, 5.49, 7.38], [7.57, 6.69, 9.84], [10.52, 2.97, 1.3], [7.59, 3.78, 9.8], [10.27, 5.57, 2.25], [3.7, 6.8, 6.62], [1.35, 3.18, 2.62], [5.31, 11.21, 3.35], [10.02, 5.09, 4.93], [3.23, 1.54, 10.28], [0.31, 9.28, 0.93], [1.77, 5.55, 2.02], [8.47, 7.61, 1.2], [6.88, 5.21, 0.69], [10.78, 10.81, 5.58], [4.5, 8.44, 4.4], [3.92, 10.57, 5.88], [3.61, 2.01, 1.69], [10.13, 10.56, 10.11], [1.26, 1.62, 6.43], [5.74, 8.87, 6.66], [8.41, 9.61, 8.11], [5.65, 7.14, 1.81], [10.71, 3.34, 6.76], [2.11, 3.77, 0.11], [7.15, 3.64, 7.29], [1.46, 0.13, 3.02], [8.12, 6.0, 6.8], [5.33, 10.28, 8.95], [0.01, 9.44, 7.74], [10.21, 0.0, 2.3], [10.8, 1.95, 4.07], [9.94, 0.87, 7.74], [4.08, 10.36, 0.34], [5.79, 1.3, 0.11], [1.17, 3.7, 9.04], [1.68, 8.72, 5.71], [6.8, 11.07, 5.88], [4.11, 5.18, 1.01], [0.71, 0.91, 0.43], [4.62, 7.82, 10.1]], "Ta": [[5.81, 9.95, 4.54], [3.19, 3.34, 9.79], [6.7, 10.21, 7.65], [6.63, 3.02, 0.13], [7.61, 5.22, 8.55], [7.07, 1.91, 6.54], [10.57, 1.39, 5.9], [0.17, 1.43, 2.2], [5.65, 5.2, 2.28], [4.08, 6.84, 8.53], [0.23, 4.66, 1.28], [10.04, 5.61, 6.68], [3.53, 8.73, 6.0], [0.55, 9.69, 2.79], [3.04, 3.81, 1.86], [1.42, 3.5, 7.03], [6.92, 7.24, 0.37]]}}, "density": {"method": "The volume that VASP's r²SCAN+rVV10 gave after the learned potential's quench.", "known_error": "It was 4% from the measured density (root mean square) in 45 oxide glasses and dense films.", "g_per_cm3": 6.57}, "thermal_conductivity": {"method": "Calculated by the harmonic theory of Allen and Feldman, in r²SCAN+rVV10 without spin, by our plane-wave PAW DFT code. That relaxed the cell's atoms again at its volume, to 0.003 eV/Å, and found its force constants by perturbation theory, at 500 eV and Γ. They were interpolated to 4×4×4 wavevectors, with the long-ranged forces of the Born charges. A mode's diffusivity sums its couplings to the others by the heat flux, and we gave that sum's delta function a Gaussian's standard deviation of 1.1 meV, which is four spacings of the lower half of the modes. The modes have Bose–Einstein statistics, and the structure is frozen at every temperature. Anharmonicity, the long free paths of sound waves, any electrons' heat and a film's interfaces are left out.", "known_error": "It usually reads low, and it failed its check on films. For about 55 bulk oxide glasses at room temperature, it gave a median 0.8 of the measured value, and 0.65 to 1.1 for eight in ten. About a quarter of those were measured as diffusivities, which we multiplied by our own heat capacities. For 19 oxide and nitride films the median was 0.8 too, but that range was 0.5 to 1.6, and it predicted the changes between one laboratory's films no better than assuming none. In–Zn and In–Ga–Zn oxides read 0.45 to 0.75, and no oxide of Hf or Zr could be checked. Other temperatures are nearly unchecked, and the cold values can be much lower still, as Si₃N₄'s was at 100 K.", "at_300_k_w_per_m_k": 0.559, "along_x_y_and_z_at_300_k_w_per_m_k": [0.525, 0.589, 0.565], "by_temperature_w_per_m_k": {"100 K": 0.308, "150 K": 0.402, "200 K": 0.47, "250 K": 0.521, "300 K": 0.559, "400 K": 0.609, "500 K": 0.638, "600 K": 0.655}}, "dielectric_response": {"method": "Perturbation theory in r²SCAN+rVV10 by our DFT code, on a shifted 2×2×2 mesh, with the ions' part from the harmonic modes at Γ. One soft mode can dominate that part in a cell.", "known_error": "These weren't themselves checked against measurements. In 356 oxide cells both constants were a median 2% above those of a method in VASP, whose static constant erred by about 25% against measured oxides. That one was 1.6 to 1.8 times too high for five of nine films with much La or Zr, and only 0.4 to 0.6 of the four highest measured constants, those of Nb₂O₅, SrTa₂O₆, LaLuO₃ and a bismuth borate.", "electronic_dielectric_constant": 3.62, "static_dielectric_constant": 13.3, "mean_born_charges_e": {"Al": 3.02, "Ba": 2.85, "O": -2.18, "Ta": 5.18}}, "run_times": ["r²SCAN+rVV10 relaxation, perturbation theory with a field and Allen–Feldman sums in our DFT code (97 atoms): 552 s on 16 vCPUs (AMD EPYC)."]}